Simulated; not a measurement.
{"formula": "ZrP2S6", "space_group": "P4_2/m", "property": "Seebeck coefficient against doping and temperature", "of": {"carriers": "electrons"}, "method": {"name": "Boltzmann equation at a constant relaxation time, on r²SCAN's bands with spin–orbit coupling", "program": "The DFT code and BoltzTraP2 26.3.1", "known_error": "In our only tests with gaps over 1 eV in r²SCAN, on three oxides and TiCoSb, whose gaps reach 2.2 eV, it fell short of all 14 measured coefficients, typically by a third. Our checks add no k-points between the lines that a note describes, so a value can occasionally be off by several times what they show, above all where many bands cross near an edge, as in a supercell."}, "notes": ["Each mass is that of one parabolic band with as many electrons and the same conductivity or Seebeck coefficient.", "The values without an axis are for grains of all orientations side by side.", "While one sign of carrier conducts, the coefficient depends on how the relaxation time changes with energy, and not on its length. The second set of values has scattering in proportion to the density of states, which in doped crystals missed measurements by more, nearly always falling short, and sometimes had the wrong sign.", "Doping only moves the Fermi level in the static crystal's bands, which is crude at 10²¹ per cm³. Phonon drag and polarons are left out, and whether the crystal can be so doped or so heated isn't calculated.", "The remaining notes are on the crystal's structure and ground state.", "The gap in r²SCAN is typically 20 to 30% too narrow, by our tests."], "values": {"net_doping_per_cm3": [1e+18, 1e+19, 1e+20, 1e+21], "seebeck_coefficient_microvolt_per_K": {"300 K": [-472, -278, -111, -49], "600 K": [-576, -379, -196, -80], "900 K": [-648, -451, -261, -113]}, "seebeck_coefficient_with_scattering_by_density_of_states_microvolt_per_K": {"300 K": [-419, -226, -65, 31], "600 K": [-506, -309, -123, 12], "900 K": [-564, -366, -174, -18]}, "seebeck_coefficient_by_axis_microvolt_per_K": {"a": {"300 K": [-468, -273, -105, -41], "600 K": [-565, -368, -185, -70], "900 K": [-634, -436, -246, -98]}, "c": {"300 K": [-481, -287, -122, -57], "600 K": [-594, -398, -215, -92], "900 K": [-671, -473, -283, -131]}}, "conductivity_over_relaxation_time_1e18_per_ohm_m_s": {"300 K": [0.031, 0.3, 2.8, 16], "600 K": [0.025, 0.25, 2.3, 14], "900 K": [0.02, 0.19, 1.8, 12]}, "conductivity_over_relaxation_time_by_axis_1e18_per_ohm_m_s": {"a": {"300 K": [0.031, 0.31, 2.7, 13], "600 K": [0.024, 0.24, 2.2, 12], "900 K": [0.018, 0.18, 1.6, 10]}, "c": {"300 K": [0.029, 0.29, 2.9, 23], "600 K": [0.027, 0.27, 2.6, 20], "900 K": [0.023, 0.23, 2.2, 17]}}, "undoped_seebeck_coefficient_microvolt_per_K": {"900 K": 55}, "undoped_seebeck_coefficient_with_scattering_by_density_of_states_microvolt_per_K": {"900 K": -620}, "undoped_seebeck_coefficient_by_axis_microvolt_per_K": {"a": {"900 K": -198}, "c": {"900 K": 304}}, "undoped_conductivity_over_relaxation_time_1e18_per_ohm_m_s": {"900 K": 6.2e-05}, "undoped_conductivity_over_relaxation_time_by_axis_1e18_per_ohm_m_s": {"a": {"900 K": 4.6e-05}, "c": {"900 K": 9.4e-05}}, "undoped_carriers_of_each_sign_per_cm3": {"900 K": 1600000000000000.0}, "fermi_level_above_the_conduction_band_bottom_eV": {"300 K": [-0.08, -0.01, 0.08, 0.27], "600 K": [-0.22, -0.1, 0.04, 0.25], "900 K": [-0.39, -0.21, -0.02, 0.22]}, "conductivity_mass_in_electron_masses": {"300 K": [0.92, 0.93, 1.0, 1.7], "600 K": [1.1, 1.1, 1.2, 2.0], "900 K": [1.4, 1.4, 1.5, 2.3]}, "seebeck_mass_in_electron_masses": {"300 K": [0.85, 0.85, 0.88, 1.6], "600 K": [0.95, 0.95, 1.0, 1.4], "900 K": [1.1, 1.1, 1.2, 1.4]}, "highest_power_factor_over_relaxation_time_1e10_W_per_m_K2_s": {"300 K": 3.9, "600 K": 10, "900 K": 17}, "doping_at_that_power_factor_per_cm3": {"300 K": 1e+21, "600 K": 4e+20, "900 K": 5e+20}, "seebeck_coefficient_at_that_power_factor_microvolt_per_K": {"300 K": -49, "600 K": -116, "900 K": -149}, "with_a_coefficient_of_at_least_100_microvolt_per_K": {"highest_power_factor_over_relaxation_time_1e10_W_per_m_K2_s": {"300 K": 3.5}, "doping_at_that_power_factor_per_cm3": {"300 K": 6e+19}, "seebeck_coefficient_at_that_power_factor_microvolt_per_K": {"300 K": -139}}, "gap_of_these_bands_eV": 1.89}, "structure": {"cell": {"a": 6.8, "c": 9.548}, "sites": [["Zr", "2e", 0, 0, 0.25], ["P", "4j", 0.0554, 0.3431, 0], ["S", "4j", 0.1807, 0.8405, 0], ["S", "8k", 0.207, 0.3066, 0.1791]], "relaxed_in": "r²SCAN", "starting_structure": "a calculated one from the Materials Project"}, "ground_state": {"method": "r²SCAN", "program": "dft", "energy_above_hull_meV_per_atom": 0, "magnetic_order": "none"}, "notes_on_the_results": {"notes": ["The bands have a gap of 1.89 eV, against a gap of 1.90 eV without spin–orbit coupling.", "Within 0.3 eV of their bottom, the conduction bands have minima at M (one valley) and at R (2 valleys, 0.26 eV higher). Valleys with a barrier of under 15 meV between them count as one. Where two bands cross, the interpolation can make the crossing look like a valley.", "The sums count the calculated bands' states within 1.2 eV of the band edges, with BoltzTraP2's limit on the Fermi function's argument (fd._FD_XMAX) set to 60. For the second set, our script finds the mean squared velocity at each energy in bins of 0.005 meV, on up to eight randomly shifted k-meshes.", "BoltzTraP2 interpolated the bands from 588 k-points that symmetry leaves distinct, and misses further points near the edges by about 1 meV. The crystal's lattice planes lie up to 9.5 Å apart, so each k-point near a band edge was put on a line of 12 across the zone, at right angles to those planes. As a check, the sums were repeated with lines of half as many, and with a Fourier series that is smoother from one line to the next, each time with other random shifts. That changes the given tables of Seebeck coefficients and conductivities by 5% or less, with a coefficient's size taken as at least 86 μV/K and at most 500.", "The undoped values hang on the gap, and the coefficient above all on the assumption that electrons and holes have the same relaxation time. At 900 K the two sets disagree even in its sign, so the bands alone don't settle it. At 900 K they hold only for a perfect crystal, since a real one's defects can outnumber so few carriers. At 300 and 600 K so few carriers cross the gap that they aren't given.", "The highest power factor is sought among the dopings of 10¹⁷ to 10²¹ per cm³ that give the coefficient the carriers' own sign, and leave the Fermi level within 0.5 eV of the gap. At 300 K its coefficient is under 100 μV/K in size, so the carriers' own conduction of heat would leave a poor thermoelectric."]}, "run_times": {"this_property": ["r²SCAN+SOC single point with band energies, 5 runs (18 atoms, 36 k-points): from 18 s (bands at 20 k-points) to 3.6 min (bands at 208 k-points) on 16 vCPUs, summing to 8.3 min.", "BoltzTraP2, band interpolation and Boltzmann transport, 3 runs (18 atoms, 16 bands): from 15 s (588 irreducible k-points) to 17 s (490 irreducible k-points) on 4 vCPUs (AMD EPYC), summing to 49 s.", "BoltzTraP2, band interpolation and search for valleys (18 atoms, 16 bands, 178 irreducible k-points): 3 s on 4 vCPUs (AMD EPYC).", "Together these used 2.3 vCPU-hours."]}}